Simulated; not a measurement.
{"formula": "BaIn2TiF8", "space_group": "P2/m", "property": "refractive index and optical absorption", "method": {"name": "r²SCAN+U by independent particles, moved to HSE06's gap, without excitons, local fields, phonons or spin–orbit coupling", "program": "dft", "known_error": "In our tests on 54 crystals with direct gaps over 1.2 eV, it missed the refractive index measured below the gap by 3% on average, while Abbe numbers were about a quarter too high, and absorption near the edge was often only half the measured."}, "notes": ["The onsets share the error of HSE06's gap. We have no test on such crystals, and in our tests on other compounds of early transition metals HSE06 was usually wider than the measured gap, mostly an edge of absorption, by 0.4 to 1.0 eV.", "Coordinates of k are in the reciprocal axes of the conventional cell.", "The remaining notes are on the crystal's structure and ground state.", "In our tests on five chlorides and bromides, the gap in r²SCAN with a U was up to 1.5 eV too narrow. We have tested no fluoride, whose gap may be several eV too narrow."], "values": {"refractive_index_at_long_wavelengths": 1.82, "electronic_permittivity": 3.3, "refractive_index_at_589_nm": 1.92, "refractive_index_at_589_nm_by_polarisation": {"at 29° from c": 1.81, "along b": 1.95, "at 32° from a": 1.99}, "birefringence_at_long_wavelengths": 0.111, "birefringence_at_589_nm": 0.179, "abbe_number": null, "onset_of_direct_absorption_at_1_per_μm_eV": 2.65, "onset_above_band_gap_eV": 0.24, "onset_of_direct_absorption_at_10_per_μm_eV": 3.54, "direct_absorption_at_589_nm_per_μm": 0, "efficiency_of_an_ideal_solar_cell_0.5_μm_thick_by_direct_absorption_percent": 9.3}, "structure": {"cell": {"a": 4.598, "b": 7.566, "c": 6.349, "beta": 92.94}, "sites": [["Ba", "1a", 0, 0, 0], ["In", "2l", 0.5, 0.2592, 0.5], ["Ti", "1b", 0, 0.5, 0], ["F", "2m", 0.4822, 0, 0.2495], ["F", "2n", 0.3399, 0.5, 0.166], ["F", "4o", 0.1266, 0.3139, 0.8244]], "relaxed_in": "r²SCAN+U (U = 1.4 eV on Ti)", "starting_structure": "a calculated one from the Alexandria database"}, "ground_state": {"method": "r²SCAN+U", "program": "dft", "energy_above_hull_meV_per_atom": 127, "magnetic_order": "none"}, "notes_on_the_results": {"notes": ["Every transition is moved up by 0.65 eV, which makes the least direct gap 2.50 eV, as in HSE06. The band gap in HSE06 is 2.41 eV, and without phonons nothing is absorbed between the two.", "The transition across r²SCAN+U's least direct gap, at the zone-boundary point k = (0.5, 0, 0), is forbidden or nearly so: its Kane energy 2|p|²/m is under 0.01 eV. The first transition at that point whose mean Kane energy is 1 eV or more lies 1.88 eV higher.", "Some polarisation reaches 1 per μm at 2.57 eV, and at 2.97 eV all of them do, a spread of 0.40 eV. The first polarisation lies along b and the last at 41° from a, 90° apart.", "Up to 10 eV, the mean ε₂, smoothed by 0.1 eV, has peaks of 0.93 at 3.1 eV, 2.9 at 4.7 eV and 3.0 at 6.8 eV.", "The mean index rises by 0.1463 from 656 to 486 nm, for an Abbe number of 6.3, which doesn't count, since the crystal absorbs at or near those wavelengths.", "Sunlight (AM1.5G) offers 7.3 mA/cm² above the band gap of 2.41 eV, of which a film 500 nm thick on a mirror, with no reflection at its front, absorbs 4.8 by direct transitions. With only the radiative loss of a perfect absorber with that gap, a film's efficiency would be 9.3%."]}, "run_times": {"this_property": ["HSE06 single point with band energies (12 atoms, 40 k-points, bands at 6 k-points): 19 s on 16 vCPUs (AMD EPYC).", "r²SCAN+U single point with independent-particle optics (12 atoms, 180 k-points, 45-point k-mesh for the optics, 106 bands, k·p interpolation between the k-points): 52 s on 4 vCPUs (AMD EPYC).", "r²SCAN+U single point with independent-particle optics (12 atoms, 180 k-points, 1 k-point for the optics, 30 empty bands): 35 s on 4 vCPUs (AMD EPYC).", "Together these used 11 vCPU-minutes."]}}